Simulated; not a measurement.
{"pair": "Na–Au", "atomic_numbers": [11, 79], "series": ["Short-range repulsion between Na and another atom", "Short-range repulsion between Au and another atom"], "about": "The energy of two neutral atoms as they're pushed together, over that of the separate atoms in the same method. It sets how an ion scatters and slows in plasma etching, sputtering and implantation. Each value is that of the lowest electronic state found with the nuclei at rest. A real collision can be too fast to stay in that state, and can eject electrons, and in a solid the neighbours change the last few eV.", "method": "All-electron calculations in PySCF, spin-unrestricted, with scalar relativity (spin-free X2C), Gaussian nuclei, density fitting and no spin–orbit coupling. The basis is Dyall's uncontracted all-electron triple-zeta one, to which we added even-tempered diffuse functions, and d and f functions in its gaps. It has no counterpoise correction. Of the functionals, r²SCAN is the main one, and only ωB97M-V has a term for dispersion.", "search": "At each distance r²SCAN searched the spins and the numbers of filled σ, π, δ and φ orbitals, in the like double-zeta basis, with real orbitals and the symmetry C2v. It moved one electron at a time, tried the neighbouring distances' configurations and orbitals, and tried opposite spins on the two atoms. The other methods ranked up to twelve of its configurations within 2 eV of its lowest, in that basis. Its own lowest few and each of theirs were then run in the triple-zeta basis, where each method gives its lowest. They all start from r²SCAN's orbitals, so they can miss a state that it puts higher or lacks, as where Hartree–Fock would part the two spins further, or slide into another of the same symmetry. No solution's stability was tested, so one may be a saddle point, and too high. For each free atom, up to eight within 2 eV were run in every method. A d-block atom was also run from every high-spin filling of its s and d orbitals, and of their hybrids. Under about 100 eV, Hartree–Fock then made a like search of its own for the pair, and gives the lower of its two results. MP2 and CCSD(T) weren't run on that search's states.", "correlated_methods": "CCSD(T) is unrestricted MP2 in the triple-zeta basis, plus the difference between CCSD(T) and MP2 in the double-zeta one, without its highest empty orbitals. For the pair it's the lowest over the configurations that are lowest in r²SCAN, ωB97M-V or MP2. A run with an amplitude over 0.6 has broken down, and isn't counted, for the pair or for an atom. CCSD(T) also needs the same Hartree–Fock determinant in both bases. So under 100 eV it isn't given where a jump in the difference between their MP2 correlation energies suggests otherwise, as at about 0.2% of points. MP2 and CCSD(T) correlate the outer 18 of the 90 electrons, and are given only at distances where a gap still lies between those and the rest. In MP2 tests of four heavy pairs that freeze shallow shells, that raised the repulsion by up to 4% at 20 to 110 eV, and by up to 16% at a few eV.", "formulas": "ZBL, Kr–C and Molière aren't calculations of this pair. They're the general screened Coulomb formulas that simulators of sputtering and implantation use, with the last two on Firsov's screening length, as in SDTrimSP's manual (Mutzke et al., report IPP 2019-02).", "numerical_checks": "A sample of 89 pairs was searched again, about twice as widely. Atoms with open d shells are the hardest to search, and there is one such atom in 39 of those pairs, and two in 14. Of the sample's 1845 distances, the second search was over 0.05 eV lower at 5 (at worst by 0.08 eV, for Mg–La at 2.2 Å, or 4% of its energy of 2.11 eV), and the first at 4 (at worst by 0.12 eV, for Br–Zr at 2 Å, or 7.1% of its energy of -1.67 eV). At 24 test geometries of 12 pairs, a much finer grid, exact integrals on the same density, and dropping fewer nearly dependent functions each moved r²SCAN's repulsion by at most 0.004 eV, and at most 0.7%.", "lab_check": "This sort of pair hasn't been checked against measurements, which we have only for pairs of noble gases. Pairs of noble gases missed our check against 26 curves of 14 pairs, which were fitted to the scattering of fast beams between 1954 and 1974, and mostly come from one review (Leonas, Sov. Phys. Usp. 15, 266 (1973)). At the middles of those curves, from 0.4 to 78 eV, r²SCAN's closest approach is off by a mean 5.4% (the mark was 5%, the signed mean is +3.7% and the worst 13%), CCSD(T)'s by 5.4% and the ZBL formula's by 9.7%. In its changes between pairs, of a mean 0.61 Å, r²SCAN is off by 21% (the mark was a third), with the right sign in 219 of the 222 over 0.1 Å.", "doubts": ["Some of these results are doubtful; see the notes after them."], "free_atoms_in_r²SCAN": {"Na": {"spin": 1, "highest_filled_level_eV": -3.11}, "Au": {"spin": 1, "highest_filled_level_eV": -6.33}}, "energies_eV": [{"distance_Å": 0.25, "r²SCAN": 8281.0, "LDA": 8268.1, "PBE0": 8278.8, "ωB97M-V": 8281.4, "Hartree–Fock": 8285.8, "ZBL": 8943.2, "Kr–C": 8342.7, "Molière": 8422.1}, {"distance_Å": 0.3, "r²SCAN": 5301.2, "LDA": 5291.4, "PBE0": 5299.6, "ωB97M-V": 5301.8, "Hartree–Fock": 5303.8, "ZBL": 5787.3, "Kr–C": 5396.5, "Molière": 5663.6}, {"distance_Å": 0.35, "r²SCAN": 3566.2, "LDA": 3557.4, "PBE0": 3565.0, "ωB97M-V": 3566.8, "Hartree–Fock": 3569.2, "ZBL": 3909.9, "Kr–C": 3636.9, "Molière": 3984.0}, {"distance_Å": 0.4, "r²SCAN": 2495.4, "LDA": 2487.4, "PBE0": 2494.5, "ωB97M-V": 2496.0, "Hartree–Fock": 2499.1, "ZBL": 2732.0, "Kr–C": 2529.6, "Molière": 2891.8}, {"distance_Å": 0.45, "r²SCAN": 1789.4, "LDA": 1782.4, "PBE0": 1788.6, "ωB97M-V": 1790.1, "Hartree–Fock": 1792.6, "ZBL": 1961.2, "Kr–C": 1804.6, "Molière": 2146.7}, {"distance_Å": 0.5, "r²SCAN": 1303.2, "LDA": 1297.2, "PBE0": 1302.5, "ωB97M-V": 1303.9, "Hartree–Fock": 1305.8, "MP2": 1306.0, "CCSD(T)": 1305.8, "ZBL": 1439.4, "Kr–C": 1314.8, "Molière": 1620.2}, {"distance_Å": 0.6, "r²SCAN": 723.0, "LDA": 718.4, "PBE0": 722.6, "ωB97M-V": 723.5, "Hartree–Fock": 725.1, "MP2": 725.3, "CCSD(T)": 725.0, "ZBL": 816.6, "Kr–C": 734.3, "Molière": 955.6}, {"distance_Å": 0.7, "r²SCAN": 425.8, "LDA": 421.9, "PBE0": 425.6, "ωB97M-V": 426.3, "Hartree–Fock": 428.5, "MP2": 428.3, "CCSD(T)": 428.1, "ZBL": 488.2, "Kr–C": 432.2, "Molière": 582.1}, {"distance_Å": 0.8, "r²SCAN": 261.0, "LDA": 257.9, "PBE0": 260.9, "ωB97M-V": 261.6, "Hartree–Fock": 263.3, "MP2": 263.2, "CCSD(T)": 263.2, "ZBL": 303.4, "Kr–C": 264.5, "Molière": 362.4}, {"distance_Å": 0.9, "r²SCAN": 164.5, "LDA": 162.0, "PBE0": 164.6, "ωB97M-V": 165.1, "Hartree–Fock": 166.7, "MP2": 166.3, "CCSD(T)": 166.4, "ZBL": 194.3, "Kr–C": 166.6, "Molière": 229.4}, {"distance_Å": 1.0, "r²SCAN": 105.6, "LDA": 103.6, "PBE0": 105.8, "ωB97M-V": 106.2, "Hartree–Fock": 107.6, "MP2": 107.0, "CCSD(T)": 107.2, "ZBL": 127.5, "Kr–C": 107.3, "Molière": 147.0}, {"distance_Å": 1.1, "r²SCAN": 68.26, "LDA": 66.51, "PBE0": 68.44, "ωB97M-V": 68.92, "Hartree–Fock": 70.05, "MP2": 69.12, "CCSD(T)": 69.27, "ZBL": 85.51, "Kr–C": 70.23, "Molière": 95.16}, {"distance_Å": 1.2, "r²SCAN": 43.85, "LDA": 42.3, "PBE0": 44.15, "ωB97M-V": 44.54, "Hartree–Fock": 45.55, "MP2": 44.62, "CCSD(T)": 44.64, "ZBL": 58.41, "Kr–C": 46.57, "Molière": 62.12}, {"distance_Å": 1.3, "r²SCAN": 28.11, "LDA": 26.65, "PBE0": 28.45, "ωB97M-V": 28.72, "Hartree–Fock": 30.02, "MP2": 28.92, "CCSD(T)": 28.65, "ZBL": 40.58, "Kr–C": 31.19, "Molière": 40.84}, {"distance_Å": 1.4, "r²SCAN": 17.82, "LDA": 16.55, "PBE0": 18.13, "ωB97M-V": 18.31, "Hartree–Fock": 19.92, "MP2": 17.9, "CCSD(T)": 18.04, "ZBL": 28.63, "Kr–C": 21.06, "Molière": 27.01}, {"distance_Å": 1.5, "r²SCAN": 11.03, "LDA": 9.961, "PBE0": 11.36, "ωB97M-V": 11.49, "Hartree–Fock": 13.12, "MP2": 11.05, "CCSD(T)": 11.19, "ZBL": 20.49, "Kr–C": 14.31, "Molière": 17.95}, {"distance_Å": 1.6, "r²SCAN": 6.513, "LDA": 5.592, "PBE0": 6.858, "ωB97M-V": 6.951, "Hartree–Fock": 8.543, "MP2": 6.499, "CCSD(T)": 6.638, "ZBL": 14.85, "Kr–C": 9.777, "Molière": 11.99}, {"distance_Å": 1.8, "r²SCAN": 1.391, "LDA": 0.672, "PBE0": 1.746, "ωB97M-V": 1.809, "Hartree–Fock": 3.357, "MP2": 1.358, "CCSD(T)": 1.491, "ZBL": 8.083, "Kr–C": 4.623, "Molière": 5.403}, {"distance_Å": 2.0, "r²SCAN": -0.997, "LDA": -1.585, "PBE0": -0.647, "ωB97M-V": -0.597, "Hartree–Fock": 0.907, "MP2": -1.032, "CCSD(T)": -0.907, "ZBL": 4.575, "Kr–C": 2.216, "Molière": 2.466}, {"distance_Å": 2.2, "r²SCAN": -2.08, "LDA": -2.575, "PBE0": -1.742, "ωB97M-V": -1.701, "Hartree–Fock": -0.256, "MP2": -2.105, "CCSD(T)": -1.999, "ZBL": 2.672, "Kr–C": 1.073, "Molière": 1.137}], "closest_approach": {"about": "The turning point of a head-on collision with that energy in the centre-of-mass frame, by interpolating each method's energies.", "values": [{"energy_eV": 1, "distance_Å": {"r²SCAN": 1.824, "LDA": 1.78, "PBE0": 1.848, "ωB97M-V": 1.852, "Hartree–Fock": 1.99, "MP2": 1.822, "CCSD(T)": 1.831, "ZBL": 2.59, "Kr–C": 2.22, "Molière": 2.233}, "formulas'_errors_in_%_of_r²SCAN's_distance": {"ZBL": 42.0, "Kr–C": 21.7, "Molière": 22.4}, "of_the_methods_but_Hartree–Fock": {"spread_in_%_of_r²SCAN's_distance": 3.9, "against_ZBL": "all stop the atoms closer together"}}, {"energy_eV": 3, "distance_Å": {"r²SCAN": 1.719, "LDA": 1.686, "PBE0": 1.735, "ωB97M-V": 1.738, "Hartree–Fock": 1.821, "MP2": 1.718, "CCSD(T)": 1.724, "ZBL": 2.156, "Kr–C": 1.917, "Molière": 1.95}, "formulas'_errors_in_%_of_r²SCAN's_distance": {"ZBL": 25.4, "Kr–C": 11.5, "Molière": 13.4}, "of_the_methods_but_Hartree–Fock": {"spread_in_%_of_r²SCAN's_distance": 3.0, "against_ZBL": "all stop the atoms closer together"}}, {"energy_eV": 10, "distance_Å": {"r²SCAN": 1.52, "LDA": 1.499, "PBE0": 1.526, "ωB97M-V": 1.529, "Hartree–Fock": 1.564, "MP2": 1.52, "CCSD(T)": 1.522, "ZBL": 1.728, "Kr–C": 1.594, "Molière": 1.645}, "formulas'_errors_in_%_of_r²SCAN's_distance": {"ZBL": 13.7, "Kr–C": 4.9, "Molière": 8.3}, "of_the_methods_but_Hartree–Fock": {"spread_in_%_of_r²SCAN's_distance": 1.9, "against_ZBL": "all stop the atoms closer together"}}, {"energy_eV": 30, "distance_Å": {"r²SCAN": 1.285, "LDA": 1.275, "PBE0": 1.288, "ωB97M-V": 1.29, "Hartree–Fock": 1.3, "MP2": 1.292, "CCSD(T)": 1.29, "ZBL": 1.386, "Kr–C": 1.31, "Molière": 1.374}, "formulas'_errors_in_%_of_r²SCAN's_distance": {"ZBL": 7.8, "Kr–C": 1.9, "Molière": 6.9}, "of_the_methods_but_Hartree–Fock": {"spread_in_%_of_r²SCAN's_distance": 1.3, "against_ZBL": "all stop the atoms closer together"}}, {"energy_eV": 100, "distance_Å": {"r²SCAN": 1.013, "LDA": 1.008, "PBE0": 1.013, "ωB97M-V": 1.014, "Hartree–Fock": 1.017, "MP2": 1.016, "CCSD(T)": 1.016, "ZBL": 1.06, "Kr–C": 1.016, "Molière": 1.088}, "formulas'_errors_in_%_of_r²SCAN's_distance": {"ZBL": 4.7, "Kr–C": 0.4, "Molière": 7.5}, "of_the_methods_but_Hartree–Fock": {"spread_in_%_of_r²SCAN's_distance": 0.8, "against_ZBL": "all stop the atoms closer together"}}, {"energy_eV": 300, "distance_Å": {"r²SCAN": 0.771, "LDA": 0.769, "PBE0": 0.771, "ωB97M-V": 0.771, "Hartree–Fock": 0.772, "MP2": 0.772, "CCSD(T)": 0.772, "ZBL": 0.802, "Kr–C": 0.774, "Molière": 0.841}, "formulas'_errors_in_%_of_r²SCAN's_distance": {"ZBL": 4.1, "Kr–C": 0.4, "Molière": 9.1}, "of_the_methods_but_Hartree–Fock": {"spread_in_%_of_r²SCAN's_distance": 0.5, "against_ZBL": "all stop the atoms closer together"}}, {"energy_eV": 1000, "distance_Å": {"r²SCAN": 0.544, "LDA": 0.543, "PBE0": 0.543, "ωB97M-V": 0.544, "Hartree–Fock": 0.544, "MP2": 0.544, "CCSD(T)": 0.544, "ZBL": 0.563, "Kr–C": 0.546, "Molière": 0.591}, "formulas'_errors_in_%_of_r²SCAN's_distance": {"ZBL": 3.6, "Kr–C": 0.4, "Molière": 8.7}, "of_the_methods_but_Hartree–Fock": {"spread_in_%_of_r²SCAN's_distance": 0.2, "against_ZBL": "all stop the atoms closer together"}}, {"energy_eV": 3000, "distance_Å": {"r²SCAN": 0.3737, "LDA": 0.3733, "PBE0": 0.3736, "ωB97M-V": 0.3737, "Hartree–Fock": 0.3738, "ZBL": 0.3865, "Kr–C": 0.376, "Molière": 0.3941}, "formulas'_errors_in_%_of_r²SCAN's_distance": {"ZBL": 3.4, "Kr–C": 0.6, "Molière": 5.5}, "of_the_methods_but_Hartree–Fock": {"spread_in_%_of_r²SCAN's_distance": 0.1, "against_ZBL": "all stop the atoms closer together"}}]}, "momentum_transfer_cross_section": {"about": "The classical scattering integral of 1 − cos θ over the impact area, at that energy in the centre-of-mass frame, by our own quadrature. A calculated curve counts only where it's positive, so the pair's attraction is left out. The nuclear stopping is the energy that the moving atom loses to one at rest, integrated over the impact area, and so is that area times half its loss in a head-on collision. It's for the elements' mean masses, and leaves out electronic stopping.", "values": [{"energy_eV": 100, "area_Å²": {"r²SCAN": 3.78, "LDA": 3.74, "PBE0": 3.79, "ωB97M-V": 3.8, "Hartree–Fock": 3.81, "MP2": 3.81, "CCSD(T)": 3.81, "ZBL": 4.16, "Kr–C": 3.8, "Molière": 4.3}, "formulas'_errors_in_%_of_r²SCAN's_area": {"ZBL": 10.0, "Kr–C": 0.5, "Molière": 13.7}, "nuclear_stopping": {"Na on Au": {"energy_in_the_laboratory_eV": 112, "eV_Å²": {"r²SCAN": 79.1, "ZBL": 87.0}}, "Au on Na": {"energy_in_the_laboratory_eV": 957, "eV_Å²": {"r²SCAN": 678.0, "ZBL": 745.0}}}}, {"energy_eV": 300, "area_Å²": {"r²SCAN": 2.28, "LDA": 2.26, "PBE0": 2.27, "ωB97M-V": 2.28, "Hartree–Fock": 2.28, "MP2": 2.29, "CCSD(T)": 2.29, "ZBL": 2.45, "Kr–C": 2.28, "Molière": 2.66}, "formulas'_errors_in_%_of_r²SCAN's_area": {"ZBL": 7.8, "Kr–C": 0.1, "Molière": 17.1}, "nuclear_stopping": {"Na on Au": {"energy_in_the_laboratory_eV": 335, "eV_Å²": {"r²SCAN": 143.0, "ZBL": 154.0}}, "Au on Na": {"energy_in_the_laboratory_eV": 2870, "eV_Å²": {"r²SCAN": 1220.0, "ZBL": 1320.0}}}}, {"energy_eV": 1000, "area_Å²": {"r²SCAN": 1.17, "LDA": 1.17, "PBE0": 1.17, "ωB97M-V": 1.17, "Hartree–Fock": 1.17, "MP2": 1.18, "CCSD(T)": 1.18, "ZBL": 1.26, "Kr–C": 1.18, "Molière": 1.4}, "formulas'_errors_in_%_of_r²SCAN's_area": {"ZBL": 7.5, "Kr–C": 0.7, "Molière": 19.3}, "nuclear_stopping": {"Na on Au": {"energy_in_the_laboratory_eV": 1117, "eV_Å²": {"r²SCAN": 245.0, "ZBL": 263.0}}, "Au on Na": {"energy_in_the_laboratory_eV": 9568, "eV_Å²": {"r²SCAN": 2100.0, "ZBL": 2260.0}}}}, {"energy_eV": 3000, "area_Å²": {"r²SCAN": 0.584, "LDA": 0.582, "PBE0": 0.584, "ωB97M-V": 0.584, "Hartree–Fock": 0.584, "ZBL": 0.623, "Kr–C": 0.588, "Molière": 0.671}, "formulas'_errors_in_%_of_r²SCAN's_area": {"ZBL": 6.7, "Kr–C": 0.7, "Molière": 15.0}, "nuclear_stopping": {"Na on Au": {"energy_in_the_laboratory_eV": 3350, "eV_Å²": {"r²SCAN": 366.0, "ZBL": 390.0}}, "Au on Na": {"energy_in_the_laboratory_eV": 28703, "eV_Å²": {"r²SCAN": 3140.0, "ZBL": 3350.0}}}}]}, "electronic_states": {"about": "In r²SCAN. The screening is the energy as a share of the bare nuclei's repulsion. The spin is the excess of electrons with one spin over those with the other, or 2S. Where S² is well over S(S + 1), the determinant mixes several spin states, and its spin needn't be the true ground state's. Other methods' spins are given where their lowest configuration's differs. A dipole is positive if the second atom's end is. The next configuration's energy is over the lowest's, and is given only where one that was run lies within 1 eV. It has to differ in its numbers of σ, π, δ or φ electrons, or of doubly filled orbitals.", "values": [{"distance_Å": 0.25, "screening": 0.165, "electrons": "34 σ, 36 π, 16 δ, 4 φ", "spin": 0, "S²": 0.0, "highest_filled_level_eV": -2.44, "dipole_D": -2.19, "next_configuration_eV": 0.36, "starts_tried": 8}, {"distance_Å": 0.3, "screening": 0.127, "electrons": "32 σ, 38 π, 16 δ, 4 φ", "spin": 2, "S²": 2.01, "highest_filled_level_eV": -3.01, "dipole_D": -2.81, "next_configuration_eV": 0.4, "starts_tried": 12}, {"distance_Å": 0.35, "screening": 0.0997, "electrons": "32 σ, 38 π, 16 δ, 4 φ", "spin": 2, "S²": 2.01, "highest_filled_level_eV": -3.67, "dipole_D": -2.77, "starts_tried": 11}, {"distance_Å": 0.4, "screening": 0.0798, "electrons": "33 σ, 37 π, 16 δ, 4 φ", "spin": 2, "S²": 2.01, "highest_filled_level_eV": -4.04, "dipole_D": 0.0, "next_configuration_eV": 0.65, "starts_tried": 12}, {"distance_Å": 0.45, "screening": 0.0644, "electrons": "33 σ, 37 π, 16 δ, 4 φ", "spin": 2, "S²": 2.01, "highest_filled_level_eV": -4.29, "dipole_D": 0.54, "next_configuration_eV": 0.62, "starts_tried": 11}, {"distance_Å": 0.5, "screening": 0.0521, "electrons": "33 σ, 37 π, 16 δ, 4 φ", "spin": 2, "S²": 2.01, "highest_filled_level_eV": -5.12, "dipole_D": 1.64, "starts_tried": 11}, {"distance_Å": 0.6, "screening": 0.0347, "electrons": "32 σ, 38 π, 16 δ, 4 φ", "spin": 2, "S²": 2.03, "highest_filled_level_eV": -6.38, "dipole_D": 0.05, "starts_tried": 14}, {"distance_Å": 0.7, "screening": 0.0238, "electrons": "32 σ, 38 π, 16 δ, 4 φ", "spin": 2, "S²": 2.05, "highest_filled_level_eV": -5.36, "dipole_D": -2.26, "starts_tried": 13}, {"distance_Å": 0.8, "screening": 0.0167, "electrons": "32 σ, 38 π, 16 δ, 4 φ", "spin": 2, "S²": 2.03, "highest_filled_level_eV": -4.62, "dipole_D": -1.51, "next_configuration_eV": 0.99, "starts_tried": 10}, {"distance_Å": 0.9, "screening": 0.0118, "electrons": "32 σ, 38 π, 16 δ, 4 φ", "spin": 2, "S²": 2.02, "highest_filled_level_eV": -3.92, "dipole_D": -0.84, "next_configuration_eV": 0.56, "starts_tried": 11}, {"distance_Å": 1.0, "screening": 0.00844, "electrons": "32 σ, 38 π, 16 δ, 4 φ", "spin": 2, "S²": 2.01, "highest_filled_level_eV": -3.52, "dipole_D": -0.67, "next_configuration_eV": 0.21, "starts_tried": 12}, {"distance_Å": 1.1, "screening": 0.006, "electrons": "34 σ, 36 π, 16 δ, 4 φ", "spin": 2, "S²": 2.0, "highest_filled_level_eV": -3.3, "dipole_D": 0.19, "next_configuration_eV": 0.16, "starts_tried": 13}, {"distance_Å": 1.2, "screening": 0.0042, "electrons": "34 σ, 36 π, 16 δ, 4 φ", "spin": 0, "S²": 0.76, "highest_filled_level_eV": -3.23, "dipole_D": -0.01, "spin_in_other_methods": {"Hartree–Fock": 2}, "next_configuration_eV": 0.45, "starts_tried": 10}, {"distance_Å": 1.3, "screening": 0.00292, "electrons": "34 σ, 36 π, 16 δ, 4 φ", "spin": 0, "S²": 0.36, "highest_filled_level_eV": -3.42, "dipole_D": -2.12, "next_configuration_eV": 0.68, "starts_tried": 8}, {"distance_Å": 1.4, "screening": 0.00199, "electrons": "34 σ, 36 π, 16 δ, 4 φ", "spin": 0, "S²": 0.0, "highest_filled_level_eV": -3.73, "dipole_D": -4.19, "starts_tried": 8}, {"distance_Å": 1.5, "screening": 0.00132, "electrons": "34 σ, 36 π, 16 δ, 4 φ", "spin": 0, "S²": 0.0, "highest_filled_level_eV": -4.1, "dipole_D": -4.69, "starts_tried": 8}, {"distance_Å": 1.6, "screening": 0.000833, "electrons": "34 σ, 36 π, 16 δ, 4 φ", "spin": 0, "S²": 0.0, "highest_filled_level_eV": -4.46, "dipole_D": -4.97, "starts_tried": 8}, {"distance_Å": 1.8, "screening": 0.0002, "electrons": "34 σ, 36 π, 16 δ, 4 φ", "spin": 0, "S²": 0.0, "highest_filled_level_eV": -4.96, "dipole_D": -5.31, "starts_tried": 5}, {"distance_Å": 2.0, "screening": -0.000159, "electrons": "34 σ, 36 π, 16 δ, 4 φ", "spin": 0, "S²": 0.0, "highest_filled_level_eV": -5.05, "dipole_D": -5.71, "starts_tried": 5}, {"distance_Å": 2.2, "screening": -0.000366, "electrons": "34 σ, 36 π, 16 δ, 4 φ", "spin": 0, "S²": 0.0, "highest_filled_level_eV": -4.93, "dipole_D": -6.22, "starts_tried": 5}]}, "convergence_with_the_basis": [{"distance_Å": 0.4, "r²SCAN_eV": {"double_zeta": 2521.7, "triple_zeta": 2495.4, "quadruple_zeta": 2492.5}, "triple_over_quadruple_in_%": 0.1}, {"distance_Å": 0.8, "r²SCAN_eV": {"double_zeta": 264.5, "triple_zeta": 261.0, "quadruple_zeta": 260.3}, "triple_over_quadruple_in_%": 0.2}, {"distance_Å": 1.3, "r²SCAN_eV": {"double_zeta": 28.45, "triple_zeta": 28.11, "quadruple_zeta": 28.08}, "triple_over_quadruple_in_%": 0.1}, {"distance_Å": 1.8, "r²SCAN_eV": {"double_zeta": 1.442, "triple_zeta": 1.391, "quadruple_zeta": 1.386}, "triple_over_quadruple_in_%": 0.3}], "against_VASP": {"about": "How close VASP's PAW files can come. These are other runs than those above: r²SCAN without spin and with Fermi smearing of 0.3 eV, for the pair and its atoms, so that both codes treat spin and occupations alike. The values are free energies. VASP had its PBE-made files, a cubic box of 11 Å and the stated cutoff. Its error is against PySCF with all electrons, and includes those of its frozen cores, its overlapping spheres, its cutoff and its box, and that of PySCF's basis. The box's reached 3.5% in tests with Cs, at 3 eV. VASP's error is given as a percentage only where the all-electron repulsion is over 3 eV. A null is a run that didn't converge or finish, as VASP's may not where its spheres overlap far.", "values": [{"distance_Å": 0.9, "all_electrons_eV": 164.8, "VASP_eV": {"Na and Au at 400 eV": 3.016, "Na_pv and Au at 400 eV": 68.17, "Na_sv_GW and Au_sv_GW at 900 eV": 200.2}, "error_in_%": {"Na and Au at 400 eV": -98.2, "Na_pv and Au at 400 eV": -58.6, "Na_sv_GW and Au_sv_GW at 900 eV": 21.5}}, {"distance_Å": 1.0, "all_electrons_eV": 105.7, "VASP_eV": {"Na and Au at 400 eV": 4.362, "Na_pv and Au at 400 eV": 41.03, "Na_sv_GW and Au_sv_GW at 900 eV": 121.7}, "error_in_%": {"Na and Au at 400 eV": -95.9, "Na_pv and Au at 400 eV": -61.2, "Na_sv_GW and Au_sv_GW at 900 eV": 15.1}}, {"distance_Å": 1.1, "all_electrons_eV": 68.34, "VASP_eV": {"Na and Au at 400 eV": 6.511, "Na_pv and Au at 400 eV": 27.12, "Na_sv_GW and Au_sv_GW at 900 eV": 75.83}, "error_in_%": {"Na and Au at 400 eV": -90.5, "Na_pv and Au at 400 eV": -60.3, "Na_sv_GW and Au_sv_GW at 900 eV": 11.0}}, {"distance_Å": 1.2, "all_electrons_eV": 44.0, "VASP_eV": {"Na and Au at 400 eV": 8.049, "Na_pv and Au at 400 eV": 19.63, "Na_sv_GW and Au_sv_GW at 900 eV": 47.68}, "error_in_%": {"Na and Au at 400 eV": -81.7, "Na_pv and Au at 400 eV": -55.4, "Na_sv_GW and Au_sv_GW at 900 eV": 8.4}}, {"distance_Å": 1.3, "all_electrons_eV": 28.2, "VASP_eV": {"Na and Au at 400 eV": 8.29, "Na_pv and Au at 400 eV": 15.01, "Na_sv_GW and Au_sv_GW at 900 eV": 29.98}, "error_in_%": {"Na and Au at 400 eV": -70.6, "Na_pv and Au at 400 eV": -46.8, "Na_sv_GW and Au_sv_GW at 900 eV": 6.3}}, {"distance_Å": 1.4, "all_electrons_eV": 17.93, "VASP_eV": {"Na and Au at 400 eV": 7.406, "Na_pv and Au at 400 eV": 11.51, "Na_sv_GW and Au_sv_GW at 900 eV": 18.9}, "error_in_%": {"Na and Au at 400 eV": -58.7, "Na_pv and Au at 400 eV": -35.8, "Na_sv_GW and Au_sv_GW at 900 eV": 5.4}}, {"distance_Å": 1.5, "all_electrons_eV": 11.18, "VASP_eV": {"Na and Au at 400 eV": 5.88, "Na_pv and Au at 400 eV": 8.468, "Na_sv_GW and Au_sv_GW at 900 eV": 11.84}, "error_in_%": {"Na and Au at 400 eV": -47.4, "Na_pv and Au at 400 eV": -24.2, "Na_sv_GW and Au_sv_GW at 900 eV": 6.0}}, {"distance_Å": 1.6, "all_electrons_eV": 6.669, "VASP_eV": {"Na and Au at 400 eV": 4.128, "Na_pv and Au at 400 eV": 5.748, "Na_sv_GW and Au_sv_GW at 900 eV": 7.185}, "error_in_%": {"Na and Au at 400 eV": -38.1, "Na_pv and Au at 400 eV": -13.8, "Na_sv_GW and Au_sv_GW at 900 eV": 7.7}}, {"distance_Å": 1.8, "all_electrons_eV": 1.552, "VASP_eV": {"Na and Au at 400 eV": 1.002, "Na_pv and Au at 400 eV": 1.545, "Na_sv_GW and Au_sv_GW at 900 eV": 1.849}}, {"distance_Å": 2.0, "all_electrons_eV": -0.835, "VASP_eV": {"Na and Au at 400 eV": -0.976, "Na_pv and Au at 400 eV": -0.821, "Na_sv_GW and Au_sv_GW at 900 eV": -0.67}}, {"distance_Å": 2.2, "all_electrons_eV": -1.919, "VASP_eV": {"Na and Au at 400 eV": -1.963, "Na_pv and Au at 400 eV": -1.914, "Na_sv_GW and Au_sv_GW at 900 eV": -1.814}}]}, "notes_on_the_results": {"doubts": ["At 1.3 Å a coupled-cluster amplitude is over 0.25, so one determinant describes the pair poorly, and MP2 and CCSD(T) are less sure there."]}, "run_times": ["a free atom's levels in PySCF, in r²SCAN and then Hartree–Fock, to choose its frozen core, 2 runs (1 atoms): 3 to 28 s each on 16 vCPUs (AMD EPYC).", "all-electron runs of a free atom in PySCF: a search of its configurations in r²SCAN, and then LDA, PBE0, ωB97M-V, Hartree–Fock, MP2 and CCSD(T), 2 runs (1 atoms): 10 to 216 s each on 16 vCPUs (AMD EPYC, Intel Xeon).", "all-electron runs of the pair at each distance in PySCF: a search of its configurations in r²SCAN, and then LDA, PBE0, ωB97M-V, Hartree–Fock, MP2 and CCSD(T) (2 atoms): 1,335 s on 32 vCPUs (AMD EPYC).", "a search of the pair's configurations, in all-electron Hartree–Fock in PySCF (2 atoms): 876 s on 16 vCPUs (Intel Xeon).", "all-electron runs of a free atom in PySCF, from each high-spin filling of its s and d orbitals: r²SCAN, LDA, PBE0, ωB97M-V, Hartree–Fock, MP2 and CCSD(T) (1 atoms): 109 s on 16 vCPUs (AMD EPYC).", "all-electron r²SCAN single points without spin in PySCF, of the pair and its atoms (2 atoms): 149 s on 16 vCPUs (AMD EPYC)."]}